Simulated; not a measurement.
{"formula": "Sr2AuZn", "space_group": "Amm2", "property": "relaxed structure and formation energy", "method": {"name": "r²SCAN", "program": "dft", "known_error": "On alloys and other crystals with few anions or none in our tests, it missed measured formation enthalpies by 0.05 eV per atom and volumes by 1.5% on average. Its competing phases and elements may have used one too. Put on one zero, their energies agreed within 0.13 meV per atom in nine of ten, but about one magnetic run in fifty ended in another state."}, "notes": ["A learned potential took the relaxation's first steps, and DFT finished it. No distortion of lower symmetry was looked for, except any that an order of spins or orbitals brings, so the crystal may be unstable against one.", "The values with spin–orbit coupling rest on a further run, with no atom moved. All the others leave it out.", "The hull is built from a list of measured and predicted phases of these elements, in the same method. Most of those were relaxed by a learned potential and then loosely by DFT, which in a few left the potential's cell as it was.", "In our tests the cohesive energies of 22 transition metals missed by 0.4 eV per atom on average, and a compound carries its elements' errors in proportion.", "The states at the Fermi level are averaged over about 0.1 eV.", "A label such as Sr1 counts that element's sites, in the structure's order.", "The formation energy is relative to fcc Sr (ferromagnetic in r²SCAN, unlike the real metal; the moments lower it by about 8 meV per atom), fcc Au and hcp Zn.", "Our list of phases has no other structure of this formula, so none was compared."], "values": {"formation_energy_eV_per_atom": -0.521, "energy_above_hull_meV_per_atom": 4, "cohesive_energy_eV_per_atom": 2.64, "band_gap_eV": 0.0, "states_at_fermi_level_per_eV_per_atom": 0.63, "unenhanced_sommerfeld_coefficient_mJ_per_K2_per_mol_of_atoms": 1.48, "density_g_per_cm3": 5.99, "volume_Å3_per_atom": 30.3, "magnetic_order": "none", "formation_energy_with_spin_orbit_eV_per_atom": -0.53, "band_gap_with_spin_orbit_eV": 0.0, "states_at_fermi_level_with_spin_orbit_per_eV_per_atom": 0.57, "dimensions_of_bonding": 3, "is_polar": true, "nearest_neighbours_Å": {"Au–Zn": 2.68, "Sr–Zn": 3.27, "Sr–Au": 3.3}, "neighbours": {"Sr1": "3 Au (2 at 3.30 and 1 at 3.45 Å), 4 Zn at 3.37 Å and 6 Sr (2 at 4.03 and 4 at 4.09 Å)", "Sr2": "3 Zn (2 at 3.27 and 1 at 3.49 Å), 4 Au at 3.36 Å and 6 Sr (2 at 4.03 and 4 at 4.09 Å)", "Au": "2 Zn at 2.68 Å (116° apart) and 7 Sr (2 at 3.30, 4 at 3.36 and 1 at 3.45 Å)", "Zn": "2 Au at 2.68 Å (116° apart) and 7 Sr (2 at 3.27, 4 at 3.37 and 1 at 3.49 Å)"}, "lowest_mixture_of_other_formulas": [{"formula": "Sr3Au2", "space_group": "R-3", "share_of_atoms": 0.625, "formation_energy_eV_per_atom": -0.693, "structure_is_from": "the Materials Project"}, {"formula": "SrZn2", "space_group": "Imma", "share_of_atoms": 0.375, "formation_energy_eV_per_atom": -0.246, "structure_is_from": "the Materials Project"}], "energy_above_that_mixture_meV_per_atom": 4}, "structure": {"cell": {"a": 4.557, "b": 4.557, "c": 11.674}, "sites": [["Sr", "2a", 0, 0, 0], ["Sr", "2b", 0.5, 0, 0.2847], ["Au", "2a", 0, 0, 0.7041], ["Zn", "2b", 0.5, 0, 0.5833]], "relaxed_in": "r²SCAN", "before_relaxation": {"source": "a calculated one from the Alexandria database", "space_group": "Amm2", "cell": {"a": 4.662, "b": 4.467, "c": 11.848}, "sites": [["Sr", "2a", 0, 0, 0], ["Sr", "2b", 0.5, 0, 0.2838], ["Au", "2a", 0, 0, 0.706], ["Zn", "2b", 0.5, 0, 0.5785]]}}, "notes_on_the_results": {"notes": ["The relaxed crystal is itself among the listed phases, one from Alexandria.", "No lower state came from starting with parallel or opposed spins."]}, "run_times": {"relaxation_and_ground_state": ["The learned potential PET-MAD, first guess at the structure, which DFT may not use (4 atoms): 10 s on 4 vCPUs (Intel Xeon).", "r²SCAN single point, 10 runs: from 8 s (4 atoms, 270 k-points, light settings) to 84 s (8 atoms, 144 k-points, spin-polarised, light settings) on 4 vCPUs (AMD EPYC), summing to 6.0 min.", "r²SCAN single point (8 atoms, 144 k-points, spin-polarised, light settings): 22 s on 16 vCPUs (AMD EPYC).", "r²SCAN relaxation (4 atoms, 320 k-points, 6 steps): 30 s on 4 vCPUs (AMD EPYC).", "r²SCAN relaxation (4 atoms, 1,760 k-points, 6 steps): 37 s on 16 vCPUs (AMD EPYC).", "r²SCAN single point with band energies (4 atoms, 420 k-points, bands at 268 k-points): 46 s on 4 vCPUs (AMD EPYC).", "r²SCAN single point with density of states (4 atoms, 1,500 k-points): 14 s on 16 vCPUs (AMD EPYC).", "r²SCAN+SOC single point with density of states (4 atoms, 1,500 k-points): 48 s on 16 vCPUs (AMD EPYC).", "Together these used 62 vCPU-minutes."]}}